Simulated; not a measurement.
{"formula": "Ca2PbSnTe4", "space_group": "I4/mmm", "property": "effective masses", "method": {"name": "r²SCAN+rVV10 without spin–orbit coupling or phonons, as the bare bands' conductivity masses, averaged over each edge's carriers at 300 K", "program": "The DFT code and BoltzTraP2 26.3.1", "known_error": "In our tests on two lead chalcogenides, of whose gaps spin–orbit coupling takes much, masses without it were about four times the measured ones or more."}, "notes": ["A carrier's mass is the harmonic mean over directions.", "The distance to the next band is the least at one k-point, among the states within 0.1 eV of the edge.", "Coordinates of k are in the reciprocal axes of the conventional cell.", "The remaining notes are on the crystal's structure and ground state.", "The ground state's two gaps alone don't show whether spin–orbit coupling has inverted the bands.", "Without spin–orbit coupling, the gap in r²SCAN+rVV10 of a compound of Pb, Bi or Po can be far wider than the real one, as it is in PbTe and Bi₂Te₃.", "With spin–orbit coupling a gap in r²SCAN+rVV10 is usually too narrow, unless the bands are inverted, so it needn't be nearer the real one than the gap without."], "caution": "Some of these results are doubtful; see the notes after them.", "values": {"electron_mass_mₑ": 0.17, "electron_masses_by_direction_mₑ": {"in the ab plane": 0.13, "along c": 0.66}, "electron_density_of_states_mass_mₑ": 0.37, "effective_density_of_conduction_states_at_300_K_per_cm3": 5.6e+18, "conduction_bottom_at": "zone-boundary point k = (0.5, 0.5, 0)", "distance_to_the_next_conduction_band_eV": 0.05, "hole_mass_mₑ": 0.095, "hole_masses_by_direction_mₑ": {"in the ab plane": 0.08, "along c": 0.15}, "hole_density_of_states_mass_mₑ": 0.14, "effective_density_of_valence_states_at_300_K_per_cm3": 1.3e+18, "valence_top_at": "zone-boundary point k = (0.5, 0.5, 0)", "distance_to_the_next_valence_band_eV": 0.6}, "structure": {"cell": {"a": 6.389, "c": 12.794}, "sites": [["Ca", "4d", 0, 0.5, 0.25], ["Pb", "2a", 0, 0, 0], ["Sn", "2b", 0, 0, 0.5], ["Te", "4c", 0, 0.5, 0], ["Te", "4e", 0, 0, 0.2531]], "relaxed_in": "r²SCAN+rVV10", "starting_structure": "a calculated one from the Alexandria database"}, "ground_state": {"method": "r²SCAN+rVV10", "program": "dft", "energy_above_hull_meV_per_atom": 11, "magnetic_order": "none"}, "notes_on_the_results": {"notes": ["Spin–orbit coupling, which is left out, takes much of HSE06's gap, so the real masses may be far from these, and even several times lighter.", "With spin–orbit coupling HSE06 leaves little or no gap, so the real crystal may be a semimetal without these band edges."]}, "run_times": {"this_property": ["r²SCAN+rVV10 single point with band energies (8 atoms, 32 k-points, bands at 27 k-points): 15 s on 4 vCPUs (Intel Xeon).", "r²SCAN+rVV10 single point with band energies, 5 runs (8 atoms, 32 k-points): from 8 s (bands at 264 k-points) to 21 s (bands at 256 k-points) on 16 vCPUs (Intel Xeon), summing to 86 s.", "BoltzTraP2, band interpolation and Boltzmann transport (8 atoms, 5 bands, 642 irreducible k-points): 15 s on 4 vCPUs (AMD EPYC).", "Together these used 25 vCPU-minutes."]}}